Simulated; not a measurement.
{"formula": "YN", "space_group": "Fm-3m", "property": "band gap's change with temperature", "method": {"name": "the non-adiabatic theory of Allen, Heine and Cardona, with r²SCAN's electrons and harmonic phonons from displaced atoms in a supercell, and a learned potential's thermal expansion", "program": "VASP 6.6.1, with our DFT code for the Born charges, the electronic permittivity and the expansion's effect on the gap; UPET 0.3.1 for the learned potentials; phonopy 4.13.0 to test the phonons; and our own scripts for the force constants, the longest polar waves, Fröhlich's estimate and the expansion", "known_error": "In our tests on tetrahedral group IV, III–V and II–VI semiconductors, 12 slopes near 300 K were typically 12% off measurement, mostly too gentle, and 15 zero-point shifts 40% off (most against the values in Miglio et al., arXiv:2011.12765), mostly too large in size, but other crystals may err far more: in LiH the method missed nearly all of the gap's measured fall from 0 to 300 K."}, "notes": ["Each shift, and each change of the cell, is from the static crystal, whose atoms are at rest. A band edge's shift is positive upward in energy. The edges' wave vectors are the ground state's, and a real or warm crystal may order its valleys otherwise. Excitons, spin–orbit coupling and the phonons' anharmonicity are left out.", "The thermal expansion is by the quasi-harmonic approximation to first order, in the learned potential PET-OMAD, on a structure that the potential relaxed and DFT didn't. Its strains are put on the cell that is given, and DFT gives their effect on the gap.", "Such potentials' expansions are typically 10 to 20% off measurement, and sometimes far more.", "The phonons were calculated in one supercell, of 54 atoms and with one wave vector for its electrons, and interpolated to a mesh of 32×32×32, with a correction for longer polar waves.", "Fröhlich's binding, αħω, is what the field of the polar phonons alone would give a carrier at its band edge, and is only for comparison. Its mass is the square of the mean of √m over directions and over the edge's bands, a polar phonon's energy from the edge.", "The gap at 300 K is the ground state's gap plus the shift, so it has that gap's error."], "values": {"slope_at_300_K_meV_per_K": 0.26, "zero_point_shift_meV": -43, "shift_at_300_K_meV": 14, "change_from_0_to_300_K_meV": 57, "band_gap_at_300_K_in_r²SCAN_eV": 0.59, "by_vibrations_at_a_fixed_lattice": {"slope_at_300_K_meV_per_K": 0.22, "zero_point_shift_meV": -52, "shift_at_300_K_meV": -3}, "by_thermal_expansion": {"slope_at_300_K_meV_per_K": 0.04, "zero_point_shift_meV": 9, "shift_at_300_K_meV": 17}, "valence_edge_at_a_fixed_lattice": {"at": "Γ", "slope_at_300_K_meV_per_K": -0.05, "zero_point_shift_meV": 52, "shift_at_300_K_meV": 36}, "conduction_edge_at_a_fixed_lattice": {"at": "X", "slope_at_300_K_meV_per_K": 0.16, "zero_point_shift_meV": 0, "shift_at_300_K_meV": 33}, "frohlich_coupling": {"hole": 0.91, "electron": 0.64}, "frohlich_binding_meV": {"hole": 63, "electron": 44}, "frohlich_mass_m_e": {"hole": 0.53, "electron": 0.26}, "mean_electronic_permittivity": 9.6, "mean_static_permittivity": 64.0, "mean_polar_phonon_meV": 69, "mean_phonon_meV": 37, "rms_displacement_along_one_axis_pm": {"N": {"0 K": 5.7, "300 K": 7.1}, "Y": {"0 K": 3.4, "300 K": 6.0}}, "volume_change_in_a_learned_potential_percent": {"0 K": 0.56, "300 K": 1.02}}, "measured": ["Measured: band gap 1.5 eV."], "structure": {"cell": {"a": 4.896}, "sites": [["Y", "4a", 0, 0, 0], ["N", "4b", 0.5, 0.5, 0.5]], "relaxed_in": "r²SCAN", "starting_structure": "a measured one from the Crystallography Open Database"}, "ground_state": {"method": "r²SCAN", "program": "our DFT code", "energy_above_hull_meV_per_atom": 0, "band_gap_eV": 0.58, "magnetic_order": "none"}, "notes_on_the_results": {"notes": ["A second learned potential, PET-MAD, gives its own expansion, likewise of a structure that it relaxed, which moves the gap by +9 meV at 0 K and +18 meV at 300 K, with a slope of +0.043 meV/K.", "Halving that mesh moves the shifts at 0 and 300 K by 10 and 8 meV, and the slope by 0.01 meV/K.", "In VASP's runs for the vibrations, the gap between the wave vectors of the ground state's edges is 0.59 eV before any shift.", "The gap's slope is positive here, in all or at a fixed lattice, and we haven't shown that this method gets any gap's widening right. Such a slope can hang on soft vibrations, which depend on the functional.", "The remaining notes are on the crystal's structure and ground state.", "At its size, the gap in r²SCAN is typically 20 to 40% too narrow, by our tests, and can be under half the real one."]}, "run_times": {"this_property": ["Our DFT code, r²SCAN single point, 8 runs (2 atoms): from 1 s (9×9×9 k-mesh) to 2 s (11×11×11 k-mesh) on 4 vCPUs, summing to 13 s.", "Our DFT code, r²SCAN DFPT permittivity and Born charges with their ground state (2 atoms, 9×9×9 k-mesh, 12×12×12 k-mesh for the field's response in a reduced basis): 17 s on 4 vCPUs (AMD EPYC).", "The learned potential PET-OMAD, relaxation, and quasi-harmonic phonons in supercells (2-atom unit cell): 30 s on 4 vCPUs (AMD EPYC).", "Our DFT code, r²SCAN single point with band energies, 7 runs (2 atoms, 9×9×9 k-mesh, bands at 48 k-points): 1 to 2 s each on 4 vCPUs (Intel Xeon), summing to 13 s.", "The learned potential PET-MAD, relaxation, and quasi-harmonic phonons in supercells (2-atom unit cell): 36 s on 4 vCPUs (AMD EPYC)."]}}